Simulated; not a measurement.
{"property": "capture of carriers at a defect's level", "host": "β-Si₃N₄", "formula": "Si3N4", "space_group": "P6_3/m", "defect": "C on a site of Si next to Ti on a site of Si", "symbol": "C_Si–Ti_Si", "level": "(+1/0)", "method": "Every value is calculated by DFT, and not measured, in our plane-wave PAW DFT code. Each is under its method's name: the screened hybrid HSE06; DD-r²SCAN, which is r²SCAN with a share of 1/ε∞ = 0.248 of unscreened exact exchange; the middle-range hybrid HISS; or plain r²SCAN, whose gap is too narrow. The cell has 168 sites, on r²SCAN's lattice, with one mean-value k-point and smooth cutoffs centred on 480 eV (HSE06 and HISS) and 510 eV (DD-r²SCAN and r²SCAN). Each charge's start came from a search of many sites, shapes and spins in r²SCAN and HSE06, on an earlier build. HSE06 relaxed those starts. To find two states that a downhill path joins, one charge's structure is then given the other charge and relaxed. Each method relaxed both states at those spins, and followed each along the line through the minima, with closed shells kept unpolarised. Lower electronic states were searched for at both minima's structures, and not at the other points. The points take a looser SCF tolerance than the default, which moved a test's energy by under 0.2 meV. Where the carrier leaves its orbital on the defect, the difference of the two curves is extended as a straight line. Levels have Kumagai and Oba's correction (Phys. Rev. B 89, 195205), and count from that method's own band edges. The ions beyond the cell are added, as a second vibration that a point charge displaces, to the relaxation energies, Huang–Rhys factors, light, barriers and cross-sections. Cross-sections follow Alkauskas, Yan and Van de Walle (Phys. Rev. B 90, 075202), on each method's anharmonic curves. All take HSE06's electron–phonon coupling with the bands within 26 meV of the edge, uncorrected for the cell's charge, and a point charge's Sommerfeld factor at HSE06's harmonic mean mass. That analysis is by our own code. There is no spin–orbit coupling, dispersion term, vibrational entropy or narrowing of the gap by vibrations.", "lab_check": {"result": "This kind missed most of the marks that were set before it was compared with measurements. Only its levels passed. The figures are HSE06's, mostly for Si, Ge and GaN, and no gate oxide or silicon nitride was checked.", "levels": "Passed in HSE06 and DD-r²SCAN, and missed in the other two. 55 of 57 were found, and missed by 0.13 eV on average (10% of the gap), and by up to 0.67. DD-r²SCAN's missed by 0.13, HISS's by 0.18 and r²SCAN's by 0.28. Differences within a host missed by 0.14 eV, which is 90% of their mean size, though those over 0.2 eV had the right sign in 93% of pairs. The only three in oxides (Ga₂O₃ and ZnO) were all about 0.4 eV too shallow (34 to 71% of their depth). HSE06's gaps of GaN and AlN are 8% too narrow, and the other hybrids' 5 to 16% too wide. Oxides' gaps may be further off.", "relaxation_energies": "Missed. 20 were too large by 0.17 eV on average (53% of the measured mean), as an offset and not a factor, and the other hybrids' were larger still. In GaN about 0.07 eV of that comes from how the measured ones are defined. Changes within a host were good to 28%, and those over 0.1 eV had the right sign in 96% of pairs. Ten phonon energies were 37% too low, largely as they leave out the ions beyond the cell.", "light": "Missed. All 16 energies were too low, by 0.45 eV on average (17%; DD-r²SCAN's missed by 12% and HISS's by 11%) and by up to 1.3 in ZnO, though changes over 0.2 eV within a host all had the right sign. Ten widths in GaN were within 11% on average, but their order was unreliable.", "cross_sections": "Missed badly. 30 of 44 got a value. The 16 that release under three times their relaxation energy were off by a median factor of 10, and by up to 10⁵. The other 14 were off by a median factor of about 6,000, and by up to 10¹⁰ or more, nearly all too low, as were all 7 at attractive centres.", "barriers": "Missed. The cross-sections' own had a value for only 11, which missed by 0.02 eV on average, or as much as their size. Of the 16 classical barriers on the curves, 8 were under 0.1 eV, and the rest were 0.12 to 2.3 eV. So a high barrier or a small cross-section here doesn't show that the real capture is slow."}, "known_error": "A random sample, of 69 levels of 25 defects, was repeated in HSE06 in a cell about twice as large, at one k-point. In gaps over 2 eV the levels moved by 0.3% of the gap on average, the relaxation energies by 1.5% of their mean and the barriers by 5% of theirs. In narrower gaps those were 1.3%, 7% and 27%, the last mostly in a few cases. Cross-sections typically moved under twofold, but at worst by over 10⁵ (in Ge). By the later, fuller set of those repeats, about one in nine distances between the minima, and one in seven Huang–Rhys factors, moved by 10% or more. Searching 26 crossings in all coordinates changed their barriers by about 20% of their mean, and lowered 5 by over 0.1 eV. In a small cell, VASP's HSE06 repeated 172 sums of the two relaxation energies to 0.3% of their mean in the wider gaps, and to 0.5% in the narrower. In one more it ended in another electronic state, and was 55% higher. A barrier that rests on an extended curve is rough. Searching 61 defects again, with three times the random moves, found a lower state at 7 of their 183 stable charges (4%).", "definitions": "Q is the mass-weighted distance along the straight line from the higher charge's minimum (x = 0) to the lower's (x = 1). A charge's relaxation energy is its energy at the other's structure above its own minimum. Its phonon energy is from the cell's curvature along Q about that minimum, and its Huang–Rhys factor counts the phonons in its relaxation. A barrier on the curves is the least classical energy at which the two states meet, with the carrier at its band's edge. Tunnelling or a crossing off the line can make a real activation energy far lower, and a repulsive centre's field adds to it. Marcus's is (released − λ)²/4λ, for the mean relaxation energy λ, where the two are within twofold. A capture is inverted if it releases more than the final charge's relaxation energy. Light's energies are vertical ones, between the level and that band's edge. They're given where they lie in the gap and both charges keep the carrier on the defect, and don't show that it glows. A width is at half height, for a Gaussian. It takes one vibration along the line for all those in the cell, and so is narrower than they would give wherever soft and stiff ones both take part. A cross-section is for direct capture by many phonons alone, into one final structure, and is the coefficient over √(3kT/m), with the density-of-states mass. It leaves out capture through excited or hydrogen-like states, other vibrations, Auger capture and light, so a real one can be far larger. The carrier is taken to be in its band, though many oxides trap holes by themselves. A host's atom between the sites, with an empty site beside it, has sometimes just swung aside by about 1 Å, with its bonds whole. A small v is a vacancy.", "notes_with_values_in_HSE06_unless_they_name_another_method": ["Some of these results are doubtful; see the notes after them."], "band_gap_eV": {"HSE06": 5.77, "DD-r²SCAN": 6.95, "HISS": 6.62, "r²SCAN": 4.99}, "level_above_valence_band_eV": {"HSE06": 0.09, "DD-r²SCAN": 0.65, "HISS": 0.5}, "distance_between_the_minima_u½Å": {"HSE06": 1.17, "DD-r²SCAN": 1.24, "HISS": 1.26}, "longest_move_of_an_atom_Å": {"HSE06": 0.11, "DD-r²SCAN": 0.11, "HISS": 0.11}, "part_of_each_relaxation_energy_from_ions_beyond_the_cell_eV": 0.21, "states": [{"charge": 1, "net_spin_μB": 1, "structure_in_HSE06": "One Ti lies on a 4-fold site of Si, with 4 N at 1.85 to 2.01 Å. One C lies on a 4-fold site of Si, with 4 N at 1.49 to 1.53 Å. Those two atoms are 3.19 Å apart.", "relaxation_is_a_rough_one_from_an_extended_curve_in": "HSE06 and DD-r²SCAN", "relaxation_energy_eV": {"HSE06": 0.67, "DD-r²SCAN": 0.79, "HISS": 0.84}, "phonon_energy_meV": {"HSE06": 53, "DD-r²SCAN": 57, "HISS": 58}, "Huang_Rhys_factor": {"HSE06": 10.0, "DD-r²SCAN": 12.0, "HISS": 13.0}}, {"charge": 0, "net_spin_μB": 0, "structure_in_HSE06": "One Ti lies on a 4-fold site of Si, with 4 N at 1.87 to 1.91 Å. One C lies on a 4-fold site of Si, with 4 N at 1.47 to 1.54 Å. Those two atoms are 3.04 Å apart.", "relaxation_energy_eV": {"HSE06": 0.81, "DD-r²SCAN": 0.92, "HISS": 0.97}, "phonon_energy_meV": {"HSE06": 62, "DD-r²SCAN": 65, "HISS": 66}, "Huang_Rhys_factor": {"HSE06": 11.0, "DD-r²SCAN": 13.0, "HISS": 13.0}}], "electron_capture": {"reaction": "C_Si–Ti_Si(+1) + e⁻ → C_Si–Ti_Si(0)", "centre": "attractive", "energy_released_eV": {"HSE06": 5.67, "DD-r²SCAN": 6.3, "HISS": 6.13}, "barrier_on_the_curves_eV": {"HSE06": "over 2.5", "DD-r²SCAN": "over 2.5", "HISS": "over 2.5"}, "Marcus's_barrier_eV": {"HSE06": "over 2.5", "DD-r²SCAN": "over 2.5", "HISS": "over 2.5"}, "emitted_light_eV": {"HSE06": 4.87, "DD-r²SCAN": 5.38, "HISS": 5.16}, "its_width_at_0_K_eV": {"HSE06": 0.61, "DD-r²SCAN": 0.63, "HISS": 0.65}, "doubts_on_the_cross_section": "In HSE06 the capture releases over three times its relaxation energy, where one vibration gives far too little, and other routes usually take over. The coupling along the line is very weak, as it is where symmetry forbids it, so other vibrations, or a band just past the edge, may carry the capture. An attractive centre often captures much faster through its hydrogen-like states.", "direct_multiphonon_cross_section_at_300_K_cm²": {"HSE06": "under 1e-24", "DD-r²SCAN": "under 1e-24", "HISS": "under 1e-24"}, "in_HSE06": {"coupling_eV_per_u½Å": 0.0007, "coupling_taken_at": "C_Si–Ti_Si(+1)", "Sommerfeld_factor_at_300_K": 14.0}}, "hole_capture": {"reaction": "C_Si–Ti_Si(0) + h⁺ → C_Si–Ti_Si(+1)", "centre": "neutral", "energy_released_eV": {"HSE06": 0.09, "DD-r²SCAN": 0.65, "HISS": 0.5}, "barrier_rests_on_an_extended_curve_in": "HSE06 and DD-r²SCAN", "barrier_on_the_curves_eV": {"DD-r²SCAN": 0.01, "HISS": 0.04}, "Marcus's_barrier_eV": {"HSE06": 0.14, "DD-r²SCAN": 0.01, "HISS": 0.05}, "absorbed_light_that_frees_the_carrier_eV": {"HSE06": 0.9, "DD-r²SCAN": 1.57, "HISS": 1.47}, "direct_multiphonon_cross_section_at_300_K_cm²": {"HSE06": 3.2e-16, "DD-r²SCAN": 2.4e-14, "HISS": 9.2e-15}, "its_range_among_the_hybrids_in_decades": 1.9, "in_HSE06": {"coupling_eV_per_u½Å": 0.092, "coupling_taken_at": "C_Si–Ti_Si(+1)", "Sommerfeld_factor_at_300_K": 1.0, "coefficient_at_300_K_cm³_per_s": 3.7e-09, "cross_section_cm²": {"150 K": 2.1e-16, "450 K": 5.2e-16}, "its_activation_energy_near_300_K_eV": 0.03}}, "agreement_between_methods": {"the_level_lies": {"in the gap's lower half": "HSE06, DD-r²SCAN and HISS"}, "the_lower_barrier_on_the_curves_is": {"the hole's": "HSE06, DD-r²SCAN and HISS"}, "the_electron's_capture_is": {"inverted": "HSE06, DD-r²SCAN and HISS"}, "the_hole's_capture_is": {"not inverted": "HSE06, DD-r²SCAN and HISS"}, "range_of_λ_among_the_hybrids_as_percent_of_its_mean": 20}, "atoms_in_HSE06": {"orbital_that_takes_the_carrier": "By Löwdin's projections at x = 0.5 and one k-point, which can make like atoms differ, it has 50% on N4 (mostly p), 9% on N9 (mostly p) and 9% on N10 (mostly p), and 7% on the half of the atoms that is furthest from the defect.", "bonds_and_near_distances_that_change_most_Å_from_+1_to_0": ["N4–Ti1 2.015 → 1.909", "Si1–N4 1.841 → 1.748", "N4–C1 1.528 → 1.472", "N8–Ti1 2.887 → 2.849", "N1–C1 1.487 → 1.516", "N3–C1 1.509 → 1.538"], "columns": "atom | place at x = 0, in Å from the defect's middle | move to x = 1, in Å | moments at x = 0 and 1, in μB | Bader charges likewise", "nearest_atoms": ["Ti1 | 1.58 -0.21 0.00 | -0.07 -0.03 0.00 | 0.00 0.00 | 2.15 2.16", "C1 | -1.58 0.21 0.00 | 0.08 -0.04 0.00 | 0.02 0.00 | 1.25 1.24", "N1 | -2.77 -0.68 0.00 | 0.03 -0.02 0.00 | 0.00 0.00 | -1.90 -1.91", "N2 | -1.50 1.04 1.26 | 0.02 0.00 0.01 | 0.03 0.00 | -1.84 -1.88", "N3 | -1.50 1.04 -1.26 | 0.02 0.00 -0.01 | 0.03 0.00 | -1.84 -1.88", "N4 | -0.37 -0.72 0.00 | 0.04 -0.01 0.00 | 0.60 0.00 | -1.26 -1.64", "N5 | 1.42 1.63 0.00 | 0.00 0.00 0.00 | 0.00 0.00 | -2.09 -2.12", "N6 | 2.48 -0.63 -1.57 | -0.03 -0.02 -0.01 | 0.01 0.00 | -2.10 -2.15", "N7 | 2.49 -0.63 1.57 | -0.03 -0.02 0.01 | 0.01 0.00 | -2.10 -2.15", "N8 | 1.33 -3.08 -0.01 | -0.01 0.01 0.00 | 0.00 0.00 | -2.37 -2.37", "Si1 | -0.34 -2.56 -0.01 | -0.01 0.09 0.00 | 0.02 0.00 | 3.17 3.17", "N9 | 0.00 -0.84 2.78 | 0.00 0.00 0.11 | 0.08 0.00 | -2.33 -2.40", "N10 | 0.00 -0.84 -2.79 | 0.00 0.00 -0.11 | 0.08 0.00 | -2.33 -2.40"]}, "curves_in_HSE06": {"columns": "x | Q in u½Å | the cell's energy in eV above its own minimum, of C_Si–Ti_Si(+1) | of C_Si–Ti_Si(0). Brackets mark a point that the curve leaves out, as one charge's electrons are changing their state there or before it, and a dash one that wasn't obtained.", "points": ["-2.37 | -2.76 | 2.591 | 6.007", "-1.73 | -2.01 | 1.394 | 4.070", "-1.13 | -1.32 | 0.599 | 2.557", "-0.56 | -0.65 | 0.147 | 1.413", "0.00 | 0.00 | 0.000 | 0.599", "0.25 | 0.29 | 0.028 | 0.342", "0.50 | 0.58 | 0.109 | 0.154", "0.75 | 0.87 | (0.223) | 0.039", "1.00 | 1.17 | (0.283) | 0.000", "1.48 | 1.72 | (0.439) | 0.147", "1.95 | 2.28 | (0.896) | 0.612", "2.43 | 2.83 | (1.685) | 1.413", "2.91 | 3.39 | (2.872) | 2.616"]}, "host_crystal": {"primitive_cell_Å": ["0.0000 0.0000 -2.9061", "3.8027 -6.5865 0.0000", "-7.6055 0.0000 0.0000"], "supercell_matrix": [[0, 2, 1], [0, 1, -1], [-4, -1, 0]], "nearest_image_Å": 13.2, "means_over_directions_in_r²SCAN": {"optical_permittivity": 4.02, "static_permittivity": 7.75, "mean_longitudinal_optical_phonon_meV": 130}, "masses_of_one_band_and_valley_in_HSE06": {"electron": {"density_of_states": 0.71, "harmonic_mean": 0.47}, "hole": {"density_of_states": 1.0, "harmonic_mean": 0.96}}}, "notes_on_the_results": {"notes_with_values_in_HSE06_unless_they_name_another_method": ["This C_Si–Ti_Si(+1) lies 0.68 eV above the lowest that was found at that charge, and so is metastable. The level between the two charges' lowest states is at 0.78 eV from the valence band's edge.", "In r²SCAN a carrier spread over the cell on relaxing, so there are no values."]}, "run_times": ["HSE06 relaxation and search for lower electronic states in our DFT code, 4 runs (168 atoms): 18 to 34 s each on one H100.", "HSE06 in our DFT code: both charges' relaxations, the points of both curves, and the searches for lower electronic states (168 atoms): 141 s on one H100.", "HSE06 relaxation of the perfect supercell, and band edges in the primitive cell, in our DFT code (168 atoms): 27 s on one H200.", "HSE06 electron–phonon couplings with the band edges in our DFT code (168 atoms): 73 s on one H100.", "DD-r²SCAN in our DFT code: both charges' relaxations, the points of both curves, and the searches for lower electronic states (168 atoms): 176 s on one H100.", "DD-r²SCAN relaxation of the perfect supercell, and band edges in the primitive cell, in our DFT code (168 atoms): 17 s on one H200.", "HISS in our DFT code: both charges' relaxations, the points of both curves, and the searches for lower electronic states (168 atoms): 168 s on one H100.", "HISS relaxation of the perfect supercell, and band edges in the primitive cell, in our DFT code (168 atoms): 37 s on one H200.", "r²SCAN in our DFT code: both charges' relaxations, the points of both curves, and the searches for lower electronic states (168 atoms): 514 s on 32 vCPUs (AMD EPYC 9755).", "r²SCAN relaxation of the perfect supercell, and band edges in the primitive cell, in our DFT code (168 atoms): 12 s on 32 vCPUs (AMD EPYC)."]}